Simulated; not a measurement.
{"formula": "CH2ClHgN5", "space_group": "P2_1/c", "property": "orbital make-up of the electronic states", "method": {"name": "r²SCAN+rVV10, with Löwdin's projections of the states", "program": "our DFT code", "known_error": "In our tests on 61 crystals, our DFT code and VASP agreed within 0.05 eV on a centre and 1 point on a share nine times in ten, but another choice of orbitals often changes a share by 10 to 60% of itself, and typically moves a centre by 0.1 eV, or by 0.3 for an early metal's d and 0.7 for a metal's p."}, "notes": ["Our DFT code projects the states on free atoms' orbitals, made orthogonal by Löwdin's method, and our own script averages over energy, so counts and shares are approximate.", "A shell's centre is the mean energy of the middle 80% of its filled states, over all its element's atoms, and its marks are the means around their 10% and 90% points. Its count includes its share of the bonds, so a formally empty shell has one too.", "Energies are from the valence-band top, and states are counted down to −12 eV, or −17 for Hg 5d. A shell may have gaps between its marks, so its centre is a mean and needn't be a level. Weight in a distant band can pull a mark far out, and the centre too.", "The shares of the highest filled and the lowest empty state are means over any states that are degenerate with them. Those within 0.3 eV can differ, since a flatter band nearby can outweigh that state.", "These states are calculated without spin–orbit coupling, which would split Hg 5d.", "The remaining notes are on the crystal's structure and ground state.", "The gap in r²SCAN+rVV10 is typically 20 to 30% too narrow, by our tests."], "caution": "Some of these results are doubtful; see the notes after them.", "structure": {"cell": {"a": 8.115, "b": 6.774, "c": 11.547, "beta": 131.05}, "sites": [["Hg", "4e", 0.0877, 0.2446, 0.1604], ["C", "4e", 0.4137, 0.7019, 0.0347], ["N", "4e", 0.2312, 0.6418, 0.005], ["N", "4e", 0.2953, 0.551, 0.1336], ["N", "4e", 0.4151, 0.1483, 0.32], ["N", "4e", 0.4208, 0.7071, 0.4364], ["N", "4e", 0.4968, 0.0543, 0.2635], ["H", "4e", 0.2862, 0.7123, 0.3231], ["H", "4e", 0.4326, 0.1746, 0.0324], ["Cl", "4e", 0.0579, 0.1547, 0.8894]], "relaxed_in": "r²SCAN+rVV10", "starting_structure": "a measured one from the Crystallography Open Database"}, "values": {"filled_shells": {"Hg 5d": {"electrons_per_atom": 9.8, "centre_eV": -5.63, "lower_mark_eV": -7.1, "upper_mark_eV": -4.0}, "C 2p": {"electrons_per_atom": 2.0, "centre_eV": -6.88, "lower_mark_eV": -11.6, "upper_mark_eV": -2.7}, "N 2p": {"electrons_per_atom": 3.6, "centre_eV": -5.11, "lower_mark_eV": -10.7, "upper_mark_eV": -0.8}, "H 1s": {"electrons_per_atom": 0.5, "centre_eV": -7.75, "lower_mark_eV": -10.5, "upper_mark_eV": -5.7}, "Cl 3p": {"electrons_per_atom": 5.7, "centre_eV": -1.41, "lower_mark_eV": -3.6, "upper_mark_eV": -0.6}}, "shares_within_0.3_eV_of_the_valence_band_top_percent": {"N 2p": 84, "Cl 3p": 9, "Hg 5d": 3, "C 2p": 1, "the rest": 2}, "shares_within_0.3_eV_of_the_conduction_band_bottom_percent": {"N 2p": 17, "Hg 5d": 5, "C 2p": 4, "Cl 3p": 2, "the rest": 71}, "shares_of_the_highest_filled_state_percent": {"N 2p": 91, "Cl 3p": 4, "Hg 5d": 2, "C 2p": 1, "the rest": 2}, "shares_of_the_lowest_empty_state_percent": {"N 2p": 15, "Hg 5d": 6, "C 2p": 4, "Cl 3p": 1, "the rest": 74}}, "ground_state": {"method": "r²SCAN+rVV10", "program": "our DFT code", "energy_above_hull_meV_per_atom": 268, "magnetic_order": "none"}, "notes_on_the_results": {"notes": ["What a shell has below the lowest energy that is counted, as in the 2s bands of N, O and F, is left out, so its count can be short. That limit may run through a band here, so the marks and centres of C 2p, N 2p and H 1s may depend on it.", "The rest of the states lies in shells that aren't named, such as most elements' outer s, or in no orbital, as between the atoms. At the conduction-band bottom it is so large that the named shells are a poor description. Most metals' empty p shells aren't projected on, so their neighbours' counts and shares take in part of that weight.", "The remaining notes are on the crystal's structure and ground state.", "Learned potentials relaxed some other structures of this formula and put them higher, and DFT didn't calculate them, so one may still be lower."]}, "run_times": {"this_property": ["Our DFT code, r²SCAN+rVV10 single point with density of states (40 atoms, 36 k-points, 392-point k-mesh for the density of states): 60 s on 16 vCPUs (AMD EPYC)."]}}